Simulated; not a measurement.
{"formula": "Sr2PtAs3", "space_group": "Fmmm", "property": "relaxed structure and formation energy", "method": {"name": "r²SCAN+rVV10", "program": "our DFT code"}, "notes": ["A learned potential took the relaxation's first steps, and DFT finished it. No distortion of lower symmetry was looked for, except any that an order of spins or orbitals brings, so the crystal may be unstable against one.", "The values with spin–orbit coupling rest on a further run, with no atom moved. All the others leave it out. In our tests on six compounds, our DFT code and VASP differed by 0.01 eV per atom on average in the coupling's effect on the formation energy.", "The hull is built from a list of measured and predicted phases of these elements, in the same method. Most of those were relaxed by a learned potential and then loosely by DFT, which in a few left the potential's cell as it was.", "In our tests the cohesive energies of 22 transition metals missed by 0.4 eV per atom on average, and a compound carries its elements' errors in proportion.", "The states at the Fermi level are averaged over about 0.1 eV.", "A label such as Sr1 counts that element's sites, in the structure's order.", "The formation energy is relative to fcc Sr (ferromagnetic in r²SCAN+rVV10, unlike the real metal; the moments lower that metal by about 8 meV per Sr atom), fcc Pt and grey As.", "Our list of phases has no other structure of this formula, so none was compared."], "values": {"formation_energy_eV_per_atom": -0.985, "energy_above_hull_meV_per_atom": 101, "cohesive_energy_eV_per_atom": 4.18, "band_gap_eV": 0.0, "states_at_fermi_level_per_eV_per_atom": 0.32, "unenhanced_sommerfeld_coefficient_mJ_per_K2_per_mol_of_atoms": 0.76, "density_g_per_cm3": 6.72, "volume_Å3_per_atom": 24.5, "magnetic_order": "none", "formation_energy_with_spin_orbit_eV_per_atom": -0.974, "band_gap_with_spin_orbit_eV": 0.0, "states_at_fermi_level_with_spin_orbit_per_eV_per_atom": 0.32, "dimensions_of_bonding": 3, "is_polar": false, "nearest_neighbours_Å": {"Pt–As": 2.4, "As–As": 2.43, "Sr–As": 3.08}, "neighbours": {"Sr1": "8 As (4 at 3.23 and 4 at 3.49 Å) and 4 Pt at 3.37 Å", "Sr2": "10 As (2 at 3.08, 4 at 3.29 and 4 at 3.59 Å) and 2 Pt at 3.39 Å", "Pt": "3 As (1 at 2.40 and 2 at 2.45 Å) [PtAs₃ trigonal plane]", "As1": "1 Pt at 2.40 Å, 2 As at 2.79 Å and 6 Sr (2 at 3.08 and 4 at 3.49 Å)", "As2": "2 As at 2.43 and 2.79 Å, 1 Pt at 2.45 Å and 6 Sr (2 at 3.23, 2 at 3.29 and 2 at 3.59 Å)"}, "lowest_mixture_of_other_formulas": [{"formula": "SrAs", "space_group": "P-62m", "share_of_atoms": 0.5, "formation_energy_eV_per_atom": -1.297, "structure_is_from": "the Materials Project"}, {"formula": "PtAs2", "space_group": "Pa-3", "share_of_atoms": 0.25, "formation_energy_eV_per_atom": -0.599, "structure_is_from": "the Materials Project"}, {"formula": "SrPtAs", "space_group": "I4_1md", "share_of_atoms": 0.25, "formation_energy_eV_per_atom": -1.151, "structure_is_from": "Alexandria"}], "energy_above_that_mixture_meV_per_atom": 101}, "structure": {"cell": {"a": 8.805, "b": 9.35, "c": 14.282}, "sites": [["Sr", "8f", 0.25, 0.25, 0.25], ["Sr", "8g", 0.2443, 0, 0], ["Pt", "8i", 0, 0, 0.3228], ["As", "8i", 0, 0, 0.1547], ["As", "16m", 0, 0.2214, 0.4149]], "relaxed_in": "r²SCAN+rVV10", "before_relaxation": {"source": "a calculated one from the Alexandria database", "space_group": "Fmmm", "cell": {"a": 8.935, "b": 9.452, "c": 14.405}, "sites": [["Sr", "8f", 0.25, 0.25, 0.25], ["Sr", "8g", 0.2464, 0, 0], ["Pt", "8i", 0, 0, 0.3234], ["As", "8i", 0, 0, 0.1539], ["As", "16m", 0, 0.2237, 0.4139]]}}, "notes_on_the_results": {"notes": ["Through its 8 As, Sr1 shares faces with 6 Sr, edges with 6 Sr and 4 Pt, and corners with 8 Sr. Through its 10 As, Sr2 shares faces with 8 Sr, edges with 8 Sr and 2 Pt, and corners with 4 Sr and 6 Pt. Through its 3 As, Pt shares edges with 6 Sr, and corners with 6 Sr.", "No moments survive from a start with parallel spins."], "on_the_method": {"known_error": "On compounds with a large volume per atom in our tests, it missed measured formation enthalpies by 0.06 eV per atom and volumes by 1.7% on average. Its competing phases and elements may have used any of our builds. Put on one zero, their energies agreed within 0.13 meV per atom in nine of ten, but about one magnetic run in fifty ended in another state."}}, "run_times": {"relaxation_and_ground_state": ["The learned potential PET-MAD, first guess at the structure, which DFT may not use (12 atoms): 16 s on 4 vCPUs (AMD EPYC).", "Our DFT code, r²SCAN+rVV10 single point, 2 runs (12 atoms): 26 s (32 k-points, spin-polarised) and 28 s (128 k-points, light settings) on 4 vCPUs (Intel Xeon).", "Our DFT code, r²SCAN+rVV10 single point, 2 runs (12 atoms): 8 s (128 k-points, spin-polarised, light settings) and 11 s (360 k-points) on 16 vCPUs.", "Our DFT code, r²SCAN+rVV10 relaxation (12 atoms, 147 k-points, 7 steps): 21 s on 16 vCPUs (AMD EPYC).", "Our DFT code, r²SCAN+rVV10 single point with band energies (12 atoms, 144 k-points, bands at 136 k-points): 19 s on 16 vCPUs (Intel Xeon).", "Our DFT code, r²SCAN+rVV10 single point with density of states (12 atoms, 75 k-points, 600-point k-mesh for the density of states): 19 s on 16 vCPUs (Intel Xeon).", "Our DFT code, r²SCAN+rVV10+SOC single point with density of states (12 atoms, 75 k-points, 600-point k-mesh for the density of states): 83 s on 16 vCPUs (Intel Xeon).", "Together these used 48 vCPU-minutes."]}}